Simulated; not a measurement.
{"formula": "ScCo2Si4", "space_group": "Pnma", "property": "relaxed structure and formation energy", "method": {"name": "r²SCAN", "program": "dft", "known_error": "On alloys and other crystals with few anions or none in our tests, it missed measured formation enthalpies by 0.05 eV per atom and volumes by 1.5% on average. Its competing phases and elements may have used any of our builds. Put on one zero, their energies agreed within 0.13 meV per atom in nine of ten, but about one magnetic run in fifty ended in another state."}, "notes": ["A learned potential took the relaxation's first steps, and DFT finished it. No distortion of lower symmetry was looked for, except any that an order of spins or orbitals brings, so the crystal may be unstable against one.", "The hull is built from a list of measured and predicted phases of these elements, in the same method. Most of those were relaxed by a learned potential and then loosely by DFT, which in a few left the potential's cell as it was.", "In our tests the cohesive energies of 22 transition metals missed by 0.4 eV per atom on average, and a compound carries its elements' errors in proportion.", "The states at the Fermi level are averaged over about 0.1 eV.", "A label such as Co1 counts that element's sites, in the structure's order.", "The formation energy is relative to hcp Sc (ferromagnetic in r²SCAN, unlike the real metal; the moments lower that metal by about 40 meV per Sc atom), ferromagnetic fcc Co (lower in r²SCAN than its usual form) and diamond Si.", "Our list of phases has no other structure of this formula, so none was compared.", "r²SCAN puts the magnetic metals Cr, Fe and Co too low in energy beside many of their compounds, so one that has been made can seem unstable, most of all where that element is among its competing phases. In our tests, the formation energies of CoSb, Co₂P, Zr₂Co, HfCo₂, FeGe, FeSi and Cr₃Si lay about 0.1 to 0.2 eV per atom above measured ones, but those of Pt's alloys with Cr or Fe (CrPt₃, FePt, FePt₃ and Fe₃Pt) lay about as far below."], "values": {"formation_energy_eV_per_atom": -0.56, "energy_above_hull_meV_per_atom": 27, "cohesive_energy_eV_per_atom": 5.15, "band_gap_eV": 0.0, "states_at_fermi_level_per_eV_per_atom": 0.24, "unenhanced_sommerfeld_coefficient_mJ_per_K2_per_mol_of_atoms": 0.57, "density_g_per_cm3": 5.04, "volume_Å3_per_atom": 12.95, "magnetic_order": "none", "dimensions_of_bonding": 3, "is_polar": false, "nearest_neighbours_Å": {"Co–Si": 2.27, "Sc–Si": 2.68}, "neighbours": {"Sc": "10 Si at 2.68 to 3.13 Å and 6 Co at 2.96 to 3.13 Å", "Co1 and Co2": "7 Si at 2.27 to 2.43 Å and 3 Sc at 2.96 to 3.13 Å", "Si1": "4 Co (1 at 2.31, 1 at 2.33 and 2 at 2.37 Å), 5 Si (1 at 2.56, 2 at 2.78 and 2 at 2.80 Å) and 1 Sc at 3.13 Å", "Si2": "3 Co (2 at 2.27 and 1 at 2.28 Å), 4 Si (1 at 2.51, 2 at 2.71 and 1 at 2.80 Å) and 3 Sc (2 at 2.68 and 1 at 2.84 Å)", "Si3": "4 Co (1 at 2.33, 2 at 2.34 and 1 at 2.43 Å), 5 Si (1 at 2.51, 2 at 2.71 and 2 at 2.78 Å) and 3 Sc (2 at 2.81 and 1 at 2.96 Å)", "Si4": "3 Co (2 at 2.27 and 1 at 2.32 Å), 3 Si (1 at 2.56 and 2 at 2.63 Å) and 3 Sc (2 at 2.69 and 1 at 2.78 Å)"}, "shortest_distances_of_other_pairs_Å": {"Co–Co": 3.76, "Sc–Sc": 3.8}, "lowest_mixture_of_other_formulas": [{"formula": "ScCoSi2", "space_group": "P6_3/mmc", "share_of_atoms": 0.571, "formation_energy_eV_per_atom": -0.726, "structure_is_from": "our own calculations"}, {"formula": "CoSi2", "space_group": "Fm-3m", "share_of_atoms": 0.429, "formation_energy_eV_per_atom": -0.401, "structure_is_from": "the Materials Project"}], "energy_above_that_mixture_meV_per_atom": 27}, "structure": {"cell": {"a": 15.551, "b": 3.8, "c": 6.135}, "sites": [["Sc", "4c", 0.1416, 0.25, 0.0026], ["Co", "4c", 0.2131, 0.25, 0.4734], ["Co", "4c", 0.4657, 0.25, 0.2492], ["Si", "4c", 0.065, 0.25, 0.5316], ["Si", "4c", 0.3001, 0.25, 0.7734], ["Si", "4c", 0.3184, 0.25, 0.1807], ["Si", "4c", 0.4705, 0.25, 0.6276]], "relaxed_in": "r²SCAN", "before_relaxation": {"source": "a calculated one from the Alexandria database", "space_group": "Pnma", "cell": {"a": 15.669, "b": 3.841, "c": 6.143}, "sites": [["Sc", "4c", 0.1416, 0.25, 0.0043], ["Co", "4c", 0.2134, 0.25, 0.4768], ["Co", "4c", 0.4653, 0.25, 0.249], ["Si", "4c", 0.0657, 0.25, 0.5295], ["Si", "4c", 0.3021, 0.25, 0.777], ["Si", "4c", 0.3178, 0.25, 0.1855], ["Si", "4c", 0.4699, 0.25, 0.6298]]}}, "notes_on_the_results": {"notes": ["No lower state came from starting with parallel spins."]}, "run_times": {"relaxation_and_ground_state": ["The learned potential PET-OMat, first guess at the structure, which DFT may not use (28 atoms): 10 s on 4 vCPUs (AMD EPYC).", "r²SCAN single point (28 atoms, 24 k-points, spin-polarised): 33 s on 4 vCPUs (AMD EPYC).", "r²SCAN single point, 4 runs (28 atoms): from 10 s (100 k-points, light settings) to 18 s (264 k-points) on 16 vCPUs (AMD EPYC), summing to 57 s.", "r²SCAN relaxation (28 atoms, 100 k-points, 6 steps): 17 s on 16 vCPUs (AMD EPYC).", "r²SCAN single point with band energies (28 atoms, 120 k-points, bands at 138 k-points): 32 s on 16 vCPUs (AMD EPYC).", "Together these used 31 vCPU-minutes."]}}